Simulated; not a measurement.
{"formula": "ZnMn2(PO4)2·H2O", "space_group": "P2_1/c", "property": "effective masses", "method": {"name": "r²SCAN+U without spin–orbit coupling or phonons, as the bare bands' conductivity masses, averaged over each edge's carriers at 300 K", "program": "The DFT code and BoltzTraP2 26.3.1"}, "notes": ["A carrier's mass is the harmonic mean over directions.", "The distance to the next band is the least at one k-point, among the states within 0.1 eV of the edge.", "The moments are held in their order, which a real crystal may have lost at 300 K. Another order, even of nearly the same energy, can halve or double a heavy mass.", "Values are capped at 50 mₑ. A heavier mass is only rough, and the interpolation's noise can make it far too light.", "These masses can depend strongly on the U, and with the same U two codes differed by a quarter in one of our tests. Real carriers in such a crystal may hop as small polarons, which are left out.", "The remaining notes are on the crystal's structure and ground state.", "In our tests on oxides of divalent Mn or Ni, the gap in r²SCAN with a U was mostly too narrow, by up to 1.8 eV.", "r²SCAN+U can choose the wrong magnetic order, or give one to a crystal that really has none."], "caution": "Some of these results are doubtful; see the notes after them.", "structure": {"cell": {"a": 8.186, "b": 10.179, "c": 9.426, "beta": 118.08}, "sites": [["Zn", "4e", 0.0657, 0.1192, 0.4383], ["Mn", "4e", 0.2607, 0.6157, 0.7809], ["Mn", "4e", 0.4197, 0.6402, 0.5334], ["H", "4e", 0.1972, 0.0965, 0.8227], ["H", "4e", 0.2682, 0.1301, 0.0013], ["P", "4e", 0.0229, 0.1773, 0.1352], ["P", "4e", 0.3756, 0.5846, 0.1726], ["O", "4e", 0.0279, 0.7215, 0.7707], ["O", "4e", 0.1128, 0.063, 0.2583], ["O", "4e", 0.1503, 0.6322, 0.5167], ["O", "4e", 0.1642, 0.2338, 0.0869], ["O", "4e", 0.1721, 0.5326, 0.0935], ["O", "4e", 0.3049, 0.0854, 0.9275], ["O", "4e", 0.3925, 0.6852, 0.3001], ["O", "4e", 0.4115, 0.6499, 0.0427], ["O", "4e", 0.4913, 0.5316, 0.7524]], "relaxed_in": "r²SCAN+U (U = 1.7 eV on Mn)", "starting_structure": "a measured one from the Crystallography Open Database"}, "values": {"electron_mass_mₑ": 0.49, "electron_masses_by_direction_mₑ": {"at 6° from c": 0.46, "along b": 0.49, "at 6° from the normal to the bc plane": 0.52}, "electron_density_of_states_mass_mₑ": 0.48, "effective_density_of_conduction_states_at_300_K_per_cm3": 8.4e+18, "conduction_bottom_at": "Γ", "distance_to_the_next_conduction_band_of_its_spin_eV": 1.23, "hole_mass_mₑ": 31, "hole_masses_by_direction_mₑ": {"at 9° from c": 18, "along b": 38, "at 9° from the normal to the bc plane": "over 50"}, "hole_density_of_states_mass_mₑ": 15, "effective_density_of_valence_states_at_300_K_per_cm3": 1.5e+21, "valence_top_at": "Γ", "distance_to_the_next_valence_band_of_its_spin_eV": 0.0}, "ground_state": {"method": "r²SCAN+U", "program": "dft", "energy_above_hull_meV_per_atom": 0, "magnetic_order": "antiferromagnetic"}, "notes_on_the_results": {"notes": ["Holes, whose edge lies at Γ: 18.2 mₑ at 9° from c, 37.7 along b and 60 at 9° from the normal to the bc plane, with a harmonic mean of 30.6. Their density-of-states mass, with all bands and valleys, is 15.2 mₑ. At the edge's own wavevector, the next band of its spin lies 0.04 eV lower. Among the states within 0.1 eV of the edge, that vertical distance falls to zero.", "A check of the slopes at some points suggests that the interpolation makes the holes about 9% too heavy.", "The remaining notes are on the crystal's structure and ground state.", "In rougher runs, whose k-points may differ, another magnetic order lies only 1.8 meV per Mn above the one that is given, and has a gap in r²SCAN+U that is about 0.3 eV narrower."], "on_the_method": {"known_error": "We have no test on magnets or on bands as narrow as its holes', whose masses depend strongly on the functional and the U, and whose real carriers often hop as small polarons."}}, "run_times": {"this_property": ["r²SCAN+U single point with band energies, 7 runs (64 atoms, 60 k-points, spin-polarised): from 2.0 min (bands at 32 k-points) to 7.0 min (bands at 160 k-points) on 16 vCPUs (AMD EPYC), summing to 35 min.", "BoltzTraP2, band interpolation and Boltzmann transport (64 atoms, 16 bands, 242 irreducible k-points): 5 s on 4 vCPUs (Intel Xeon).", "Together these used 9.3 vCPU-hours."]}}